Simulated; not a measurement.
{"formula": "NaNiUS3", "space_group": "Cmcm", "property": "electric field gradients and quadrupole couplings", "method": {"name": "r²SCAN", "program": "our DFT code", "known_error": "In our tests on 74 crystals, none a known magnet or with a U, 83 quadrupole couplings lay typically 10% from the measured ones, but small ones can be far off, and in four salts with nearly degenerate d orbitals Fe's Mössbauer splittings were mostly 1.6 to 3 times too large."}, "notes": ["The gradients are for atoms at rest. Vzz is the tensor's principal value of largest size. A coupling is the size of eQVzz/h, for the isotope's tabulated quadrupole moment Q (Stone, IAEA, INDC(NDS)-0833, 2021). A site's number counts its element's sites in the structure's order.", "Spin–orbit coupling is left out, which can move the gradients at and beside U. In our tests it moved some heavy elements' by next to nothing, and Bi's in Bi₂Se₃ by over half.", "The gradient at Ni is less sure than the known error says. In our repeats of gradients over 0.3 × 10²¹ V/m² that passed our other checks, our DFT code's and VASP's sizes differed by over a quarter at 17 of 48 sites of Ni and 12 of 44 of Ir, against 4% of all others.", "The gradients are those of the magnetic state, whose order, uneven filling of the orbitals or slight distortion can give a site a gradient or an asymmetry that the structure's symmetry forbids. Where it makes a site's atoms differ, the largest is given. An NQR line leaves out the hyperfine field of that order, which would split it.", "The remaining notes are on the crystal's structure and ground state.", "A partly filled 5f shell has several states in r²SCAN, and a calculation can end in one that is up to 0.1 eV per atom above the lowest, with another gap and another ranking of the magnetic orders.", "The ground state's moments on uranium are the spins alone, without the orbital moments that spin–orbit coupling brings. The real moments on uranium, and their order, may be quite different, or they may vanish.", "r²SCAN puts the filled 5f levels of uranium too high and the empty ones too low, which can close a gap, and then makes its magnetic order unreliable.", "Without a U, r²SCAN can turn an insulating sulfide or selenide with moments into a metal, as r²SCAN did GaV₄S₈ in our tests, though most such metals had no gap in HSE06 either.", "r²SCAN can give a metal moments that are too large, or that the real one lacks, and can choose the wrong order."], "caution": "Some of these results are doubtful; see the notes after them.", "values": {"sites": {"Na": {"Vzz_1e21_V_per_m2": 0.22, "asymmetry": 0.85, "Vzz_axis": "along c", "isotope": "23Na", "quadrupole_coupling_size_MHz": 0.556, "highest_NQR_line_MHz": 0.309}, "Ni": {"Vzz_1e21_V_per_m2": -3.93, "asymmetry": 0.67, "isotope": "61Ni", "quadrupole_coupling_size_MHz": 15.4, "highest_NQR_line_MHz": 8.25}, "U": {"Vzz_1e21_V_per_m2": null}, "S1": {"Vzz_1e21_V_per_m2": 4.8, "asymmetry": 0.97, "isotope": "33S", "quadrupole_coupling_size_MHz": 8.06, "highest_NQR_line_MHz": 4.61}, "S2": {"Vzz_1e21_V_per_m2": 5.15, "asymmetry": 0.08, "isotope": "33S", "quadrupole_coupling_size_MHz": 8.65, "highest_NQR_line_MHz": 4.33}}}, "structure": {"cell": {"a": 3.852, "b": 12.714, "c": 10.196}, "sites": [["Na", "4c", 0, 0.2505, 0.25], ["Ni", "4c", 0, 0.5247, 0.25], ["U", "4a", 0, 0, 0], ["S", "4c", 0, 0.9289, 0.25], ["S", "8f", 0, 0.3666, 0.5757]], "relaxed_in": "r²SCAN", "starting_structure": "a calculated one from the Open Quantum Materials Database"}, "ground_state": {"method": "r²SCAN", "program": "our DFT code", "energy_above_hull_meV_per_atom": 10, "magnetic_order": "ferrimagnetic", "kind_of_order_is_decided_in_this_method": false}, "notes_on_the_results": {"notes": ["In 10²¹ V/m², Vzz comes out as +16.4 (asymmetry 0.02) at U. That isn't given as a value, since the f shell may be partly filled, and this calculation can't be relied on for which of its orbitals are filled.", "At Ni, S1 and S2, a coarser mesh of k-points may change the gradient by up to a quarter, or by 0.04 × 10²¹ V/m² where it is small.", "Where the asymmetry is near 1, Vzz's sign and axis say little.", "The remaining notes are on the crystal's structure and ground state.", "The magnetic order is undecided, since the lowest states are too close to rank with confidence."]}, "run_times": {"this_property": ["Our DFT code, r²SCAN single point with electric field gradients, 2 runs (12 atoms, spin-polarised): 1.7 min (432 k-points) and 1.7 min (800 k-points) on 16 vCPUs."]}}